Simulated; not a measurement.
{"formula": "LiNbO3", "space_group": "R3c", "property": "the electronic and static permittivities, Born charges and optical vibrations at Γ", "method": {"name": "the dielectric response, starting from the crystal as relaxed in RPBE", "program": "our DFT code", "run_in": "RPBE", "as_run": ["Our DFT code calculated the response to a field and the vibrations at Γ by perturbation theory in RPBE, for the relaxed crystal."], "by_quantity": ["birefringence: RPBE, of the electrons alone, at long wavelengths; in size", "refractive index: RPBE, of the electrons alone, at long wavelengths"], "in_general": "Perturbation theory gives the electronic permittivity and, except in most magnets, the Born charges. Where it can't take the ground state's functional, another stands in. Harmonic vibrations give the ions' part. Against measurements, r²SCAN's electronic permittivity was typically 5% off (HSE06's 2%), at worst 31% high or 66% low, and the top frequency 3%. Across 120 crystals, r²SCAN's static permittivity was typically 4% off below 20, and 21% above. Our DFT code gives the electrons' response and force constants. A repeat uses VASP. Our own scripts take slopes where runs give only forces or Berry phases, impose symmetry and sum rules, find the modes, and apply Gonze and Lee's formulas."}, "notes": ["Our DFT code calculated the response to a field and the vibrations at Γ by perturbation theory in RPBE, for the relaxed crystal."], "structure": {"cell": {"a": 5.252, "c": 14.186}, "sites": [["Li", "6a", 0, 0, 0], ["Nb", "6a", 0, 0, 0.2192], ["O", "18b", 0.0503, 0.3401, 0.2804]], "relaxed_in": "RPBE", "starting_structure": "a measured one from the Crystallography Open Database"}, "values": {"electronic_permittivity": 5.03, "static_permittivity": 33.6, "refractive_index": 2.244, "birefringence": 0.095, "lowest_optical_vibration_at_Γ_in_cm⁻¹": 142, "highest_vibration_at_Γ_without_the_longitudinal_shift_in_cm⁻¹": 847, "highest_vibration_at_Γ_with_the_longitudinal_shift_in_cm⁻¹": 847}, "notes_on_the_results": {"notes": ["Electronic permittivity ε∞, with the ions held: 5.17 in the plane of a and b and 4.75 along c, with a mean of 5.03. Well below the gap and above the vibrations, the mean gives a refractive index of 2.244, and the birefringence is 0.095, with the lower index for a field along c.", "Born charges in e, as means over directions: Li +1.18, Nb +6.62, O −2.60 (principal values −5.03, −1.47 and −1.31). For a shift and a field along c they are +1.05, +5.96 and −2.34.", "Static permittivity, with the ions free and the cell held: 39.8 in the plane of a and b and 21.3 along c, with a mean of 33.6. Of the 28.6 that the ions add to the mean, 11.3 comes from the vibration at 142 cm⁻¹ (kinetic energy 74% O and 22% Nb), 5.52 from that at 243 cm⁻¹ (66% O and 31% Li) and 3.93 from that at 252 cm⁻¹ (76% O and 24% Nb). The polar vibrations' mean frequency, weighted by what each adds and taken over inverse squares, is 190 cm⁻¹.", "Optical vibrations at Γ, without the longitudinal shift, run from 142 to 847 cm⁻¹, and number 27. The lowest one's kinetic energy is 74% O and 22% Nb, and the highest one's 98% O. With the field that a long polar wave brings, the polar vibrations reach 822 cm⁻¹ at most, so the highest frequency is still the 847 of one that isn't polar."]}, "run_times": {"this_calculation": ["Our DFT code, RPBE DFPT Γ-point phonons, permittivity and Born charges with their ground state (10 atoms, 108 k-points, 144-point k-mesh for the field's response in a reduced basis): 89 s on 4 vCPUs (AMD EPYC)."]}}